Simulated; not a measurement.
{"guest": "Hf", "face": "NiSi(111)", "about": "Hf in place of Si, from the face inwards. That bears on whether it gathers at the face of a growing film of NiSi, or is buried in it. The face was cut from the crystal with a = 5.16, b = 3.36, c = 5.60 Å, with Ni and Si outermost.", "method": "Plane-wave PAW DFT in VASP 6.6.1, with its usual datasets at 450 eV. rev-vdW-DF2 made the structures, from the proposals of the learned potential PET-MAD. RPBE, BEEF-vdW and r²SCAN+rVV10 are single points on those, with all lengths scaled to each one's own lattice. The face is an ideal one, in a small cell with no other defect, and energies are electronic unless they say otherwise. The slab is Ni36Si40, 10.7 Å thick with its lowest 26 atoms held, in a cell of 0.77 nm² by 24.3 Å. Its k-mesh is 2×3 shifted for structures and 4×5 shifted for energies, which are extrapolated from a Gaussian smearing of 0.2 eV, and have a dipole correction. The slab's runs have no spin, and each state was tested for a magnet from one start in rev-vdW-DF2. As the clean slab relaxed, an atom moved by 0.33 Å from the ideal cut. Against rev-vdW-DF2's, lengths are +1.0% in RPBE, +0.5% in BEEF-vdW, -0.8% in r²SCAN+rVV10. The guest is counted from solid Hf, and the atom that it replaces from solid Si, which needn't be in equilibrium with this compound.", "search": "One Si atom was replaced in each of 4 of its planes. At each site, PET-MAD relaxed 32 starts up to 1.5 Å off the site, and DFT the lowest one or two that stayed within 2.4 Å of it and left the other atoms on theirs. Any structure in which whole planes of the film had slid was set aside, even if lower, since these values are for the unfaulted film. The guest may be lower between the atoms, on top of the face, or where a neighbour has filled the site, none of which is sought here, and nor is any barrier.", "known_errors": ["Our check against measurements, mostly quoted ones, had only lone atoms in pure metals, with no halogen and only two on a lattice site. It added the interstitials' zero-point energies. For the deepest H's energy against the enthalpy of solution in the bulk, in 14 cases (H), rev-vdW-DF2 was off by a mean 0.11 eV (24% of their mean size), and by 21% in the changes between them, which met our mark. The first figure is 42% in RPBE, 52% in BEEF-vdW and 23% in r²SCAN+rVV10. For the face's state against the deepest, beside the enthalpy of segregation, in 15 cases (C, S, Si and H), rev-vdW-DF2 was off by a mean 0.29 eV (23% of their mean size), and by 56% in the changes between them, which missed our mark. The first figure is 25% in RPBE, 25% in BEEF-vdW and 30% in r²SCAN+rVV10. Those on a lattice site were off by 0.70 eV (50%) and 0.75 eV (79%), against measurements that we had marked beforehand as weak.", "In random samples, the differences between a case's states and tops moved by a mean 0.01 eV (1% of their mean size) and at most 0.10 eV, in 174 cases, with two more k-points each way in rev-vdW-DF2. Lone atoms' formation energies then moved by a mean 0.01 eV (1% of their mean size) and at most 0.14 eV, in 171 cases. The Bader charges' grid wasn't tested.", "Our DFT code, a second code with its own datasets, differed on the energies between states and tops by a mean 0.02 eV (1% of their mean size) and at most 0.14 eV, in 122 cases, and in r²SCAN+rVV10 by a mean 0.02 eV (1% of their mean size) and at most 0.15 eV, in 122 cases. It didn't repeat the formation energies.", "On lattice sites, a larger slab moved those differences in rev-vdW-DF2 by a mean 0.11 eV (13% of their mean size) and at most 0.53 eV, in 18 cases, and the formation energies by a mean 0.09 eV (5% of their mean size) and at most 0.59 eV, in 20 cases.", "Between the atoms, a larger slab moved those differences in rev-vdW-DF2 by a mean 0.08 eV (4% of their mean size) and at most 0.37 eV, in 9 cases, and the formation energies by a mean 0.05 eV (4% of their mean size) and at most 0.20 eV, in 9 cases.", "With three times the starts, on the same potential, 1 of 119 states and 1 of 15 tops were new or over 0.05 eV lower."], "sites": [{"site_under_the_outermost_atoms_Å": 0.0, "the_guest_lies": "in the site", "formation_energy_eV": {"rev-vdW-DF2": 0.08, "RPBE": 0.06, "BEEF-vdW": 0.06, "r²SCAN+rVV10": -0.03, "range": "0.11 eV, of values near zero", "signs": "too near zero to tell"}, "energy_over_that_at_4.9_Å_eV": {"rev-vdW-DF2": -0.44, "RPBE": -0.43, "BEEF-vdW": -0.37, "r²SCAN+rVV10": -0.56, "range": "0.19 eV, 42% of their mean size", "signs": "agree"}, "in_rev-vdW-DF2": {"move_off_the_site_Å": 0.41, "height_over_the_clean_face's_outermost_atoms_Å": 0.23, "nearest_neighbours_Å": {"Ni": [2.47, 2.55, 2.55, 2.65], "Si": [2.79, 2.95, 2.99]}, "bader_charge_e": 1.34, "largest_move_of_a_film_atom_Å": 0.27, "it_and_its_neighbours_Å": "Hf 0.00 0.00 0.23; Ni -0.37 1.25 -1.86; Ni -2.49 -0.18 -0.31; Ni 1.90 -0.09 -1.47; Ni 0.92 -2.37 -0.52; Si -1.40 -2.29 -0.51; Si -2.07 2.06 -0.21; Si 0.38 2.92 -0.27"}}, {"site_under_the_outermost_atoms_Å": 0.3, "the_guest_lies": "in the site", "formation_energy_eV": {"rev-vdW-DF2": -0.21, "RPBE": -0.25, "BEEF-vdW": -0.27, "r²SCAN+rVV10": -0.36, "range": "0.15 eV, 55% of their mean size", "signs": "agree"}, "energy_over_that_at_4.9_Å_eV": {"rev-vdW-DF2": -0.73, "RPBE": -0.74, "BEEF-vdW": -0.71, "r²SCAN+rVV10": -0.89, "range": "0.18 eV, 23% of their mean size", "signs": "agree"}, "in_rev-vdW-DF2": {"move_off_the_site_Å": 0.72, "height_over_the_clean_face's_outermost_atoms_Å": -0.1, "nearest_neighbours_Å": {"Ni": [2.46, 2.54, 2.76, 2.8], "Si": [2.74, 2.83, 2.98]}, "bader_charge_e": 1.4, "largest_move_of_a_film_atom_Å": 0.26, "it_and_its_neighbours_Å": "Hf 0.00 0.00 -0.10; Ni -1.16 -1.23 -1.89; Ni 2.12 1.39 -0.21; Si -2.73 -0.18 -0.22; Ni -0.10 1.15 -2.60; Ni -0.08 2.77 -0.50; Si -0.57 -2.77 0.07; Si 2.81 -0.87 -0.59"}}, {"site_under_the_outermost_atoms_Å": 2.5, "the_guest_lies": "in the site", "formation_energy_eV": {"rev-vdW-DF2": 0.2, "RPBE": 0.11, "BEEF-vdW": 0.08, "r²SCAN+rVV10": 0.16, "range": "0.12 eV, 87% of their mean size", "signs": "agree"}, "energy_over_that_at_4.9_Å_eV": {"rev-vdW-DF2": -0.32, "RPBE": -0.38, "BEEF-vdW": -0.35, "r²SCAN+rVV10": -0.37, "range": "0.06 eV, 17% of their mean size", "signs": "agree"}, "in_rev-vdW-DF2": {"move_off_the_site_Å": 0.47, "height_over_the_clean_face's_outermost_atoms_Å": -2.05, "nearest_neighbours_Å": {"Ni": [2.43, 2.48, 2.59, 2.66, 2.66, 2.66], "Si": [2.83, 2.87]}, "bader_charge_e": 1.5, "largest_move_of_a_film_atom_Å": 0.68, "it_and_its_neighbours_Å": "Hf 0.00 0.00 -2.05; Ni -0.16 -0.02 0.37; Ni -2.37 0.00 -2.78; Ni 1.98 1.62 -1.66; Ni 1.88 0.07 -3.93; Ni 0.93 -2.33 -2.92; Ni -0.44 1.38 -4.28; Si -1.35 -2.20 -3.21; Si 0.94 -2.19 -0.45"}}, {"site_under_the_outermost_atoms_Å": 4.9, "the_guest_lies": "in the site", "formation_energy_eV": {"rev-vdW-DF2": 0.52, "RPBE": 0.49, "BEEF-vdW": 0.43, "r²SCAN+rVV10": 0.53, "range": "0.10 eV, 20% of their mean size", "signs": "agree"}, "in_rev-vdW-DF2": {"move_off_the_site_Å": 0.37, "height_over_the_clean_face's_outermost_atoms_Å": -4.65, "nearest_neighbours_Å": {"Ni": [2.46, 2.48, 2.52, 2.56, 2.59, 2.66], "Si": [2.81, 2.85, 3.0]}, "bader_charge_e": 1.48, "largest_move_of_a_film_atom_Å": 0.49, "it_and_its_neighbours_Å": "Hf 0.00 0.00 -4.65; Ni -2.38 -0.11 -5.25; Ni 0.09 0.00 -2.17; Ni 1.95 1.51 -4.11; Ni -0.46 1.30 -6.80; Ni 1.87 -0.04 -6.44; Ni 0.92 -2.37 -5.44; Si 0.87 -2.15 -3.06; Si -1.39 -2.25 -5.73; Si -2.21 -0.73 -2.75"}}], "run_times": ["rev-vdW-DF2 single points on a crystal at several volumes in VASP, 3 runs (2 to 8 atoms): 280 to 1,259 s each on 16 vCPUs (AMD EPYC, Intel Xeon).", "RPBE single points on a crystal at several volumes in VASP, 3 runs (2 to 8 atoms): 23 to 200 s each on 16 vCPUs (AMD EPYC).", "BEEF-vdW single points on a crystal at several volumes in VASP, 3 runs (2 to 8 atoms): 395 to 592 s each on 16 vCPUs (AMD EPYC).", "r²SCAN+rVV10 single points on a crystal at several volumes in VASP, 3 runs (2 to 8 atoms): 334 to 719 s each on 16 vCPUs (AMD EPYC, Intel Xeon).", "a search with the learned potential PET-MAD, 5 runs (76 atoms): 54 to 87 s each on 16 vCPUs (AMD EPYC).", "rev-vdW-DF2 relaxation of a slab in VASP, with the learned potential PET-MAD choosing the steps, 7 runs (76 atoms): 484 to 814 s each on 16 vCPUs (AMD EPYC, Intel Xeon).", "rev-vdW-DF2 single point on a slab in VASP, with Bader's charges by critic2, 6 runs (76 atoms): 757 to 939 s each on 16 vCPUs (AMD EPYC, Intel Xeon).", "RPBE, BEEF-vdW and r²SCAN+rVV10 single points on a slab in VASP, 5 runs (76 atoms): 2,682 to 3,729 s each on 16 vCPUs (AMD EPYC, Intel Xeon).", "rev-vdW-DF2 test for spin in VASP, 5 runs (76 atoms): 1,704 to 9,381 s each on 16 vCPUs (AMD EPYC)."]}